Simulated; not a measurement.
{"formula": "Ag2Au8Si", "space_group": "Imm2", "property": "electric field gradients and quadrupole couplings", "method": {"name": "r²SCAN", "program": "dft", "known_error": "These runs use's own PAW data, which differ from the ground state's."}, "notes": ["The gradients are for atoms at rest. Vzz is the tensor's principal value of largest size. A coupling is the size of eQVzz/h, for the isotope's tabulated quadrupole moment Q (Stone, IAEA, INDC(NDS)-0833, 2021). A site's number counts its element's sites in the structure's order.", "Spin–orbit coupling is left out, which can move the gradients at and beside Au. In our tests it moved some heavy elements' by next to nothing, and Bi's in Bi₂Se₃ by over half."], "caution": "Some of these results are doubtful; see the notes after them.", "values": {"sites": {"Ag": {"Vzz_1e21_V_per_m2": -3.0, "asymmetry": 0.46}, "Au1": {"Vzz_1e21_V_per_m2": 6.14, "asymmetry": 0.61, "Vzz_axis": "at 72° to its shortest bond (to Si)", "isotope": "197Au", "quadrupole_coupling_size_MHz": 81.3, "highest_NQR_line_MHz": 43.0}, "Au2": {"Vzz_1e21_V_per_m2": -6.07, "asymmetry": 0.18, "Vzz_axis": "at 31° to its shortest bond (to Au)", "isotope": "197Au", "quadrupole_coupling_size_MHz": 80.3, "highest_NQR_line_MHz": 40.4}, "Au3": {"Vzz_1e21_V_per_m2": -10.6, "asymmetry": 0.81, "isotope": "197Au", "quadrupole_coupling_size_MHz": 140, "highest_NQR_line_MHz": 77.4}, "Si": {"Vzz_1e21_V_per_m2": 3.83, "asymmetry": 0.3}}}, "structure": {"cell": {"a": 5.999, "b": 13.581, "c": 4.788}, "sites": [["Ag", "4d", 0, 0.3121, 0], ["Au", "4c", 0.2602, 0, 0.4746], ["Au", "4d", 0, 0.1896, 0.4978], ["Au", "8e", 0.2355, 0.3711, 0.5007], ["Si", "2a", 0, 0, 0.8789]], "relaxed_in": "r²SCAN", "starting_structure": "a calculated one from the Alexandria database"}, "ground_state": {"method": "r²SCAN", "program": "dft", "energy_above_hull_meV_per_atom": 37, "magnetic_order": "none"}, "notes_on_the_results": {"notes": ["By Löwdin's projections in the DFT code, Au1's d orbitals hold 9.73 electrons, and dxy + dx²−y² − (dxz + dyz)/2 − dz² is −0.04, with z along the axis of Vzz; Au2's d orbitals hold 9.79 electrons, and dxy + dx²−y² − (dxz + dyz)/2 − dz² is +0.02, with z along the axis of Vzz; Au3's d orbitals hold 9.72 electrons, and dxy + dx²−y² − (dxz + dyz)/2 − dz² is +0.10, with z along the axis of Vzz. These counts move charge from anions to cations, so they compare only between sites with like neighbours, and to about 0.03 electron. A positive imbalance makes Vzz more positive, but uneven p orbitals, which aren't counted, often outweigh it.", "The gradient at Au1, Au2 and Au3 is less sure than the known error says. Those of linear gold(I) were 11 to 38% too small, and those of square-planar gold(III) up to 1.9 mm/s off, most of all where the measured one is near zero.", "At Ag and Si, a coarser mesh of k-points may change the gradient by up to a quarter, or by 0.04 × 10²¹ V/m² where it is small.", "Where the asymmetry is near 1, Vzz's sign and axis say little.", "The remaining notes are on the crystal's structure and ground state.", "The crystal's relaxation began in space group Cm with 11 atoms in the primitive cell, and ended within 0.03 Å of the higher symmetry of space group Imm2."]}, "run_times": {"this_property": ["r²SCAN single point with electric field gradients (11 atoms, 975 k-points): 84 s on 16 vCPUs (Intel Xeon).", "r²SCAN single point with electric field gradients on a coarser k-mesh as a check (11 atoms, 480 k-points): 2.4 min on 4 vCPUs (Intel Xeon).", "r²SCAN single point (11 atoms, 480 k-points): 42 s on 16 vCPUs (AMD EPYC).", "Together these used 43 vCPU-minutes."]}}